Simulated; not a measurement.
{"formula": "CaCu2O4", "space_group": "I4_1/a", "property": "electronic permittivity and Born charges", "method": {"name": "HSE06 perturbation theory, with the ions held, on the structure from r²SCAN", "program": "dft", "known_error": "In our tests of HSE06 on 19 crystals without moments, the electronic permittivity was typically 2% from the measured one, and at worst 35% too low."}, "notes": ["The indices and the reflectance, at normal incidence, hold well below the gap and above the vibrations, and the polarisability is by Clausius and Mossotti's relation. A single permittivity is a mean over directions, and the single index and the reflectance follow from the mean electronic permittivity. The principal indices are listed lowest first, and the birefringence is their spread.", "Tensors have x along a and y in the plane of a and b, and a Born tensor is that of the atom at its site's listed position, with a row for each direction of the field.", "The structure's stability wasn't tested in HSE06.", "The remaining notes are on the crystal's structure and ground state.", "In our tests on oxides and fluorides of Cu or Ag that is beyond divalent, the gap in r²SCAN was typically 45 to 65% narrower than HSE06's, which may itself be too wide."], "caution": "Some of these results are doubtful; see the notes after them.", "values": {"electronic_permittivity": 6.44, "refractive_index": 2.54, "principal_refractive_indices": [2.325, 2.325, 2.915], "birefringence": 0.589, "reflectance_below_the_gap": 0.189, "electronic_polarisability_Å3_per_formula_unit": 11.8, "electronic_permittivity_tensor": [[5.41, 0, 0], [0, 5.41, 0], [0, 0, 8.5]], "born_charges_e": [{"site": "Ca", "mean": 2.51, "tensor": [[2.56, -0.06, 0], [0.06, 2.56, 0], [0, 0, 2.42]]}, {"site": "Cu", "mean": 2.03, "tensor": [[2.48, 0.59, -0.27], [0.58, 1.05, 0.78], [0.81, 0.34, 2.56]]}, {"site": "O", "mean": -1.64, "tensor": [[-1.39, 0.41, 0.55], [0.38, -1.66, -0.68], [0.52, -0.65, -1.89]]}]}, "structure": {"origin_choice": 2, "cell": {"a": 5.705, "c": 9.392}, "sites": [["Ca", "4a", 0, 0.25, 0.125], ["Cu", "8d", 0, 0, 0.5], ["O", "16f", 0.1423, 0.0247, 0.3257]], "relaxed_in": "r²SCAN", "starting_structure": "a calculated one from the Materials Project"}, "ground_state": {"method": "r²SCAN", "program": "dft", "energy_above_hull_meV_per_atom": 0, "magnetic_order": "none"}, "notes_on_the_results": {"notes": ["Where the gap without exact exchange is narrow or closed, as it is here, HSE06's electronic permittivity can be far off.", "The remaining notes are on the crystal's structure and ground state.", "Learned potentials relaxed some other structures of this formula and put them higher, and DFT didn't calculate them, so one may still be lower."]}, "run_times": {"this_property": ["HSE06 single point (14 atoms, 4×4×4 k-mesh): 59 s on 16 vCPUs (Intel Xeon).", "HSE06 DFPT permittivity and Born charges with their ground state (14 atoms, 4×4×4 k-mesh): 3.5 min on 16 vCPUs (AMD EPYC).", "Together these used 71 vCPU-minutes."]}}